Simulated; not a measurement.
{"formula": "Ga2Te5", "space_group": "I4/m", "property": "Seebeck coefficient against doping and temperature", "of": {"carriers": "holes"}, "method": {"name": "Boltzmann equation at a constant relaxation time, on r²SCAN's bands with spin–orbit coupling and without rVV10", "program": "The DFT code and BoltzTraP2 26.3.1", "known_error": "In our only tests with gaps over 1 eV in r²SCAN, on three oxides and TiCoSb, whose gaps reach 2.2 eV, it fell short of all 14 measured coefficients, typically by a third."}, "notes": ["BoltzTraP2 interpolated the bands from 459 k-points that symmetry leaves distinct, and misses further points near the edges by about 2 meV.", "Each mass is that of one parabolic band with as many holes and the same conductivity or Seebeck coefficient. Those are of the holes alone, and count the undoped crystal's own among them.", "The values without an axis are for grains of all orientations side by side.", "While one sign of carrier conducts, the coefficient depends on how the relaxation time changes with energy, and not on its length. The second set of values has scattering in proportion to the density of states, which in doped crystals missed measurements by more, nearly always falling short, and sometimes had the wrong sign.", "The highest power factor is sought among the dopings of 10¹⁷ to 10²¹ per cm³ that give the coefficient the carriers' own sign, and leave the Fermi level within 0.5 eV of the gap.", "Doping only moves the Fermi level in the static crystal's bands, which is crude at 10²¹ per cm³. Phonon drag and polarons are left out, and whether the crystal can be so doped or so heated isn't calculated.", "The remaining notes are on the crystal's structure and ground state.", "Without spin–orbit coupling, a narrow gap in r²SCAN+rVV10 of a compound of Sb, Te, Hg or Tl can be too wide as well as too narrow."], "caution": "Some of these results are doubtful; see the notes after them.", "structure": {"cell": {"a": 8.011, "c": 6.86}, "sites": [["Ga", "4d", 0, 0.5, 0.25], ["Te", "2a", 0, 0, 0], ["Te", "8h", 0.1851, 0.33, 0]], "relaxed_in": "r²SCAN+rVV10", "starting_structure": "a calculated one from the Materials Project"}, "values": {"net_doping_per_cm3": [1e+18, 1e+19, 1e+20, 1e+21], "seebeck_coefficient_microvolt_per_K": {"300 K": [631, 433, 236, 57], "600 K": [690, 492, 293, 100], "900 K": [626, 523, 326, 129]}, "seebeck_coefficient_with_scattering_by_density_of_states_microvolt_per_K": {"300 K": [608, 410, 218, 36], "600 K": [667, 469, 270, 72], "900 K": [356, 493, 299, 99]}, "seebeck_coefficient_by_axis_microvolt_per_K": {"a": {"300 K": [632, 433, 236, 57], "600 K": [690, 491, 293, 99], "900 K": [661, 522, 324, 126]}, "c": {"300 K": [626, 428, 234, 62], "600 K": [696, 498, 300, 113], "900 K": [327, 534, 342, 152]}}, "conductivity_over_relaxation_time_1e18_per_ohm_m_s": {"300 K": [0.056, 0.56, 5.5, 47], "600 K": [0.049, 0.49, 4.8, 41], "900 K": [0.045, 0.41, 4.0, 34]}, "conductivity_over_relaxation_time_by_axis_1e18_per_ohm_m_s": {"a": {"300 K": [0.077, 0.77, 7.6, 64], "600 K": [0.067, 0.67, 6.6, 56], "900 K": [0.06, 0.56, 5.5, 47]}, "c": {"300 K": [0.014, 0.14, 1.3, 12], "600 K": [0.012, 0.12, 1.2, 10], "900 K": [0.014, 0.11, 1.0, 9.3]}}, "undoped_seebeck_coefficient_microvolt_per_K": {"600 K": -345, "900 K": -216}, "undoped_seebeck_coefficient_with_scattering_by_density_of_states_microvolt_per_K": {"600 K": -853, "900 K": -532}, "undoped_seebeck_coefficient_by_axis_microvolt_per_K": {"a": {"600 K": -51, "900 K": -7}, "c": {"600 K": -918, "900 K": -638}}, "undoped_conductivity_over_relaxation_time_1e18_per_ohm_m_s": {"600 K": 0.00032, "900 K": 0.022}, "undoped_conductivity_over_relaxation_time_by_axis_1e18_per_ohm_m_s": {"a": {"600 K": 0.00032, "900 K": 0.022}, "c": {"600 K": 0.00033, "900 K": 0.021}}, "undoped_carriers_of_each_sign_per_cm3": {"600 K": 2100000000000000.0, "900 K": 1.8e+17}, "fermi_level_below_the_valence_band_top_eV": {"300 K": [-0.13, -0.07, -0.01, 0.12], "600 K": [-0.31, -0.19, -0.07, 0.1], "900 K": [-0.5, -0.33, -0.15, 0.07]}, "conductivity_mass_in_electron_masses": {"300 K": [0.5, 0.51, 0.51, 0.6], "600 K": [0.58, 0.58, 0.59, 0.69], "900 K": [0.69, 0.69, 0.7, 0.82]}, "seebeck_mass_in_electron_masses": {"300 K": [2.9, 2.9, 2.8, 1.9], "600 K": [2.3, 2.3, 2.2, 1.8], "900 K": [2.0, 2.0, 1.9, 1.6]}, "highest_power_factor_over_relaxation_time_1e10_W_per_m_K2_s": {"300 K": 34, "600 K": 56, "900 K": 66}, "doping_at_that_power_factor_per_cm3": {"300 K": 2e+20, "600 K": 4e+20, "900 K": 5e+20}, "seebeck_coefficient_at_that_power_factor_microvolt_per_K": {"300 K": 171, "600 K": 179, "900 K": 187}, "gap_of_these_bands_eV": 1.14}, "ground_state": {"method": "r²SCAN+rVV10", "program": "dft", "energy_above_hull_meV_per_atom": 0, "magnetic_order": "none"}, "notes_on_the_results": {"notes": ["The undoped crystal's own electrons and holes change the coefficient by 10 μV/K or more up to 10¹⁸ per cm³ at 900 K, and the second set's often at heavier doping and lower temperature too. Those values hang on the gap, and on giving electrons and holes the same relaxation time. r²SCAN usually makes a gap too narrow. HSE06 gives these bands a gap of 1.44 eV.", "The bands have a gap of 1.14 eV, against a gap of 1.20 eV without spin–orbit coupling.", "Within 0.3 eV of their top, the valence bands have maxima at a point near k = (0.33, 0.21, 0.12) (8 valleys), at the zone-boundary point k = (0.5, 0.5, 0) (2 valleys) and at a point near k = (0.21, 0.18, 0) (4 valleys, 0.23 eV lower). Here k is in the reciprocal axes of the conventional cell. Valleys with a barrier of under 15 meV between them count as one.", "The undoped values hang on the gap, and the coefficient above all on the assumption that electrons and holes have the same relaxation time. At 600 K they hold only for a perfect crystal, since a real one's defects can outnumber so few carriers. At 600 K the coefficient can be tens of μV/K off, since the sums count no state over 18 kT from the Fermi level. At 300 K the gap is too wide for the sums to give them.", "The remaining notes are on the crystal's structure and ground state.", "Only estimates put some other structures of this formula higher, so one may still be lower. They rest on stored DFT results in the DFT code's r²SCAN, shifted by a fit to the scale of the DFT code's r²SCAN+rVV10. Only the shift depends on structures that a learned potential relaxed."]}, "run_times": {"this_property": ["r²SCAN single point, 2 runs (7 atoms): 5 s (45 k-points) and 14 s (192 k-points) on 4 vCPUs.", "r²SCAN single point with band energies, 2 runs (7 atoms, 45 k-points): 9 s (bands at 30 k-points) and 15 s (bands at 43 k-points) on 4 vCPUs (Intel Xeon).", "r²SCAN+SOC single point with band energies, 3 runs (7 atoms, 45 k-points): from 34 s (bands at 32 k-points) to 2.3 min (bands at 265 k-points) on 16 vCPUs, summing to 5.0 min.", "BoltzTraP2, band interpolation and Boltzmann transport (7 atoms, 8 bands, 459 irreducible k-points): 6 s on 4 vCPUs (AMD EPYC).", "BoltzTraP2, band interpolation and search for valleys (7 atoms, 8 bands, 459 irreducible k-points): 3 s on 4 vCPUs (AMD EPYC).", "Together these used 84 vCPU-minutes."]}}